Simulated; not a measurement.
{"formula": "Ba2V2O7", "space_group": "P-1", "property": "band gap", "method": {"name": "HSE06, without phonons or spin–orbit coupling, but for the values that name the coupling", "program": "dft"}, "notes": ["HSE06's band edges were sought on its k-mesh, at points where the ground state's bands lie at or near their edges, and where its own levels pointed to a narrower gap. So a place that symmetry doesn't fix is usually taken from those bands, and is only rough.", "Coordinates of k are in the reciprocal axes of the conventional cell.", "The remaining notes are on the crystal's structure and ground state.", "A crystal with this formula and space group has been made, but this one began from another, predicted structure, and needn't have the same arrangement of atoms."], "caution": "The crystal's structure or ground state is in some doubt; see the notes after the results.", "values": {"band_gap_eV": 4.47, "gap_type": "indirect", "valence_top_at": "near k = (0.26, 0.3, 0.39)", "conduction_bottom_at": "zone-boundary point k = (0.5, 0.5, 0)", "least_direct_gap_eV": 4.5, "least_direct_gap_at": "near k = (0.29, 0.36, 0.46)", "band_gap_with_spin_orbit_eV": 4.47}, "structure": {"cell": {"a": 7.105, "b": 7.378, "c": 7.632, "alpha": 89.06, "beta": 63.13, "gamma": 84.05}, "sites": [["Ba", "2i", 0.1986, 0.4334, 0.2257], ["Ba", "2i", 0.2591, 0.8558, 0.8059], ["V", "2i", 0.2126, 0.947, 0.3433], ["V", "2i", 0.3324, 0.339, 0.7347], ["O", "2i", 0.0357, 0.8978, 0.6071], ["O", "2i", 0.1516, 0.2315, 0.9286], ["O", "2i", 0.2174, 0.4335, 0.5983], ["O", "2i", 0.2221, 0.7986, 0.1799], ["O", "2i", 0.3699, 0.1104, 0.2334], ["O", "2i", 0.3984, 0.5082, 0.8406], ["O", "2i", 0.4453, 0.8187, 0.4017]], "relaxed_in": "r²SCAN", "starting_structure": "a guess, made by putting other elements into another crystal's structure, and relaxing or resizing it with learned potentials"}, "ground_state": {"method": "r²SCAN", "program": "dft", "energy_above_hull_meV_per_atom": 48, "band_gap_eV": 3.18, "magnetic_order": "none"}, "notes_on_the_results": {"notes": ["Spin–orbit coupling doesn't change the gap in r²SCAN on this structure, and so is taken not to change HSE06's.", "The remaining notes are on the crystal's structure and ground state.", "The crystal lies 48 meV per atom above another structure of this formula, one from the Materials Project in space group P-1 too but with its atoms arranged differently."], "on_the_method": {"known_error": "In our tests on 35 oxides of early transition metals to which it gave over 4 eV, HSE06's gap was always wider than the measured one, mostly an edge of absorption, by 1.0 eV on average."}}, "run_times": {"this_property": ["HSE06 single point with band energies (22 atoms, 3×3×3 k-mesh, bands at 9 k-points): 41 s on 16 vCPUs (AMD EPYC).", "r²SCAN+SOC single point with band energies (22 atoms, 36 k-points, with a search for the band edges over many further k-points): 27 s on 16 vCPUs (AMD EPYC).", "Together these used 18 vCPU-minutes.", "Of these, the runs added for a study of the band edges with spin–orbit coupling (methods run: r²SCAN+SOC) used 7.2 vCPU-minutes.", "A calculation may also rest on runs that weren't added for it."]}}